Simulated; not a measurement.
{"formula": "CoAl5", "space_group": "I4/mcm", "property": "relaxed structure and formation energy", "method": {"name": "r²SCAN", "program": "dft", "known_error": "On alloys and other crystals with few anions or none in our tests, it missed measured formation enthalpies by 0.05 eV per atom and volumes by 1.5% on average. Its competing phases and elements may have used one too. Put on one zero, their energies agreed within 0.13 meV per atom in nine of ten, but about one magnetic run in fifty ended in another state."}, "notes": ["A learned potential took the relaxation's first steps, and DFT finished it. No distortion of lower symmetry was looked for, except any that an order of spins or orbitals brings, so the crystal may be unstable against one.", "The hull is built from a list of measured and predicted phases of these elements, in the same method. Most of those were relaxed by a learned potential and then loosely by DFT, which in a few left the potential's cell as it was.", "In our tests the cohesive energies of 22 transition metals missed by 0.4 eV per atom on average, and a compound carries its elements' errors in proportion.", "The states at the Fermi level are averaged over about 0.1 eV.", "A label such as Al1 counts that element's sites, in the structure's order.", "The formation energy is relative to ferromagnetic fcc Co (lower in r²SCAN than its usual form) and fcc Al.", "Our list of phases has no other structure of this formula, so none was compared.", "r²SCAN puts the magnetic metals Cr, Fe and Co too low in energy beside many of their compounds, so one that has been made can seem unstable, most of all where that element is among its competing phases. In our tests, the formation energies of CoSb, Co₂P, Zr₂Co, HfCo₂, FeGe, FeSi and Cr₃Si lay about 0.1 to 0.2 eV per atom above measured ones, but those of Pt's alloys with Cr or Fe (CrPt₃, FePt, FePt₃ and Fe₃Pt) lay about as far below."], "values": {"formation_energy_eV_per_atom": -0.23, "energy_above_hull_meV_per_atom": 30, "cohesive_energy_eV_per_atom": 4.01, "band_gap_eV": 0.0, "states_at_fermi_level_per_eV_per_atom": 0.25, "unenhanced_sommerfeld_coefficient_mJ_per_K2_per_mol_of_atoms": 0.59, "density_g_per_cm3": 3.51, "volume_Å3_per_atom": 15.29, "magnetic_order": "none", "dimensions_of_bonding": 3, "is_polar": false, "nearest_neighbours_Å": {"Co–Al": 2.37}, "neighbours": {"Co": "10 Al (2 at 2.37 and 8 at 2.55 Å)", "Al1": "2 Co at 2.37 Å (180° apart) and 8 Al at 2.73 Å", "Al2": "2 Co at 2.55 Å and 7 Al at 2.57 to 2.77 Å"}, "lowest_mixture_of_other_formulas": [{"formula": "Co2Al9", "space_group": "P2_1/c", "share_of_atoms": 0.917, "formation_energy_eV_per_atom": -0.283, "structure_is_from": "the Materials Project"}, {"formula": "Al", "share_of_atoms": 0.083}], "energy_above_that_mixture_meV_per_atom": 30}, "structure": {"cell": {"a": 6.228, "c": 9.465}, "sites": [["Co", "4a", 0, 0, 0.25], ["Al", "4c", 0, 0, 0], ["Al", "16l", 0.1566, 0.6566, 0.1458]], "relaxed_in": "r²SCAN", "before_relaxation": {"source": "a calculated one, made by putting other elements into a structure from the Materials Project or the Crystallography Open Database and relaxing it with the learned potential PET-OMat", "space_group": "I4/mcm", "cell": {"a": 6.263, "c": 9.572}, "sites": [["Co", "4a", 0, 0, 0.25], ["Al", "4c", 0, 0, 0], ["Al", "16l", 0.1552, 0.6552, 0.1461]]}}, "notes_on_the_results": {"notes": ["The relaxed crystal is itself among the listed phases, one from Alexandria.", "No lower state came from starting with parallel or opposed spins.", "It has no gap, as the valence and conduction bands overlap, by at least 0.68 eV."]}, "run_times": {"relaxation_and_ground_state": ["The learned potential PET-OMat, first guess at the structure, which DFT may not use (12 atoms): 13 s on 4 vCPUs (Intel Xeon).", "r²SCAN single point, 12 runs: from 4 s (12 atoms, 200 k-points, light settings) to 37 s (12 atoms, 200 k-points, spin-polarised, light settings) on 4 vCPUs, summing to 2.5 min.", "r²SCAN relaxation (12 atoms, 200 k-points, 5 steps): 8 s on 4 vCPUs (AMD EPYC 9R45).", "r²SCAN single point with band energies, 4 runs (12 atoms, 245 k-points): from 8 s (bands at 32 k-points) to 36 s (bands at 426 k-points) on 4 vCPUs, summing to 69 s.", "Together these used 16 vCPU-minutes."]}}